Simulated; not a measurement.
{"formula": "C14H11F2N3S", "space_group": "P-1", "property": "relaxed structure and formation energy", "method": {"name": "r²SCAN+rVV10", "program": "dft", "known_error": "On molecular and organic crystals with hydrogen in our tests, none with a Hubbard U, it put 14 formation energies 0.1 eV per atom below their measured enthalpies, and made volumes 5% too small, on average. Its competing phases and elements may have used any of our builds. Put on one zero, their energies agreed within 0.13 meV per atom in nine of ten, but about one magnetic run in fifty ended in another state."}, "notes": ["The hull is built from a list of measured and predicted phases of these elements, in the same method. Most of those were relaxed by a learned potential and then loosely by DFT, which in a few left the potential's cell as it was.", "The formation energy leaves out zero-point energy, which matters with so much hydrogen.", "The cohesive energy is relative to free atoms, and not to free molecules.", "An organic compound can lie far above the hull and still keep, since its bonds change only over high barriers.", "The groups are judged by their atoms' distances, and leave out bonds to metals.", "A label such as C1 counts that element's sites, in the structure's order.", "The formation energy is relative to graphite, H₂ molecules, N₂ molecules, orthorhombic S₈ and F₂ molecules.", "Our list of phases has no other structure of this formula, so none was compared.", "In a crystal of molecules, the gap in r²SCAN+rVV10 was typically 35 to 45% narrower than by G₀W₀ in our tests."], "caution": "Some of these results are doubtful; see the notes after them.", "values": {"formation_energy_eV_per_atom": -0.091, "energy_above_hull_meV_per_atom": 334, "cohesive_energy_eV_per_atom": 5.02, "band_gap_eV": 3.5, "gap_is_direct": false, "least_direct_gap_eV": 3.53, "density_g_per_cm3": 1.58, "volume_Å3_per_atom": 9.89, "magnetic_order": "none", "covalent_groups_of_non_metals_per_formula_unit": {"C14H11F2N3S": 1}, "dimensions_of_bonding": 0, "is_polar": false, "nearest_neighbours_Å": {"C–H": 1.08, "C–N": 1.16, "C–F": 1.35, "C–C": 1.38, "C–S": 1.74}, "neighbours": {"C1": "3 C (1 at 1.39, 1 at 1.40 and 1 at 1.51 Å)", "C2, C3 and C11": "1 H at 1.08 Å and 2 C at 1.38 to 1.40 Å (C–C–C 116 to 122°)", "C4 and C6": "1 F at 1.35 Å and 2 C at 1.38 to 1.39 Å", "C5": "1 H at 1.09 Å, 1 N at 1.48 Å and 2 C at 1.51 and 1.52 Å", "C7": "3 C (1 at 1.40 and 2 at 1.41 Å)", "C8 and C10": "1 N at 1.16 Å and 1 C at 1.41 Å (N–C–C 177 to 179°)", "C9": "1 N at 1.33 Å, 1 C at 1.40 Å (N–C–C 129°) and 1 S at 1.74 Å", "C12": "2 H at 1.09 and 1.10 Å (110° apart), 1 N at 1.47 Å and 1 C at 1.51 Å (N–C–C 106°)", "C13": "2 H at 1.09 Å (109° apart), 1 C at 1.51 Å and 1 S at 1.82 Å (C–C–S 105°)", "C14": "3 H at 1.09 Å and 1 C at 1.52 Å", "H1, H2, H3, H4, H5, H6, H7, H8, H9, H10 and H11": "1 C at 1.08 to 1.10 Å", "N1": "3 C (1 at 1.33, 1 at 1.47 and 1 at 1.48 Å)", "N2 and N3": "1 C at 1.16 Å", "S": "2 C at 1.74 and 1.82 Å (91° apart)", "F1 and F2": "1 C at 1.35 Å"}, "lowest_mixture_of_other_formulas": [{"formula": "C", "share_of_atoms": 0.446}, {"formula": "NH4F", "space_group": "P-43m", "share_of_atoms": 0.387, "formation_energy_eV_per_atom": -0.962, "structure_is_from": "our own calculations"}, {"formula": "(NH4)2S5", "space_group": "P2_1/c", "share_of_atoms": 0.081, "formation_energy_eV_per_atom": -0.3, "structure_is_from": "the Materials Project"}, {"formula": "(NH4)2S", "space_group": "Fm-3m", "share_of_atoms": 0.059, "formation_energy_eV_per_atom": -0.377, "structure_is_from": "OQMD"}, {"formula": "C3H6N6", "space_group": "P2_1/c", "share_of_atoms": 0.027, "formation_energy_eV_per_atom": -0.23}], "energy_above_that_mixture_meV_per_atom": 334}, "structure": {"cell": {"a": 7.195, "b": 8.709, "c": 10.876, "alpha": 104.57, "beta": 91.94, "gamma": 110.22}, "sites": [["C", "2i", 0.0247, 0.3029, 0.3654], ["C", "2i", 0.0471, 0.8152, 0.4535], ["C", "2i", 0.0753, 0.3025, 0.4903], ["C", "2i", 0.1581, 0.8182, 0.6989], ["C", "2i", 0.1605, 0.4212, 0.2977], ["C", "2i", 0.2232, 0.9349, 0.5249], ["C", "2i", 0.2313, 0.4855, 0.0347], ["C", "2i", 0.2326, 0.639, 0.1169], ["C", "2i", 0.2425, 0.3468, 0.0742], ["C", "2i", 0.2484, 0.483, 0.9055], ["C", "2i", 0.2853, 0.9386, 0.6479], ["C", "2i", 0.3009, 0.1894, 0.2075], ["C", "2i", 0.2689, 0.0631, 0.0771], ["C", "2i", 0.3458, 0.5566, 0.3832], ["H", "2i", 0.0069, 0.8135, 0.3563], ["H", "2i", 0.0725, 0.4809, 0.2569], ["H", "2i", 0.2133, 0.3953, 0.5466], ["H", "2i", 0.1204, 0.9639, 0.0555], ["H", "2i", 0.2231, 0.1274, 0.2762], ["H", "2i", 0.3051, 0.631, 0.4671], ["H", "2i", 0.4268, 0.0307, 0.701], ["H", "2i", 0.3795, 0.0034, 0.0678], ["H", "2i", 0.4602, 0.2542, 0.2441], ["H", "2i", 0.4423, 0.4973, 0.4147], ["H", "2i", 0.4308, 0.6429, 0.3309], ["N", "2i", 0.2198, 0.3165, 0.1879], ["N", "2i", 0.2382, 0.7693, 0.1816], ["N", "2i", 0.2658, 0.4828, 0.7996], ["S", "2i", 0.2977, 0.19, 0.9643], ["F", "2i", 0.2144, 0.821, 0.8198], ["F", "2i", 0.3403, 0.0537, 0.4737]], "relaxed_in": "r²SCAN+rVV10", "before_relaxation": {"source": "a measured one from the Crystallography Open Database", "space_group": "P-1", "cell": {"a": 7.689, "b": 8.985, "c": 10.819, "alpha": 102.51, "beta": 90.94, "gamma": 112.86}, "sites": [["C", "2i", 0.0263, 0.2988, 0.364], ["C", "2i", 0.0604, 0.824, 0.4548], ["C", "2i", 0.0653, 0.2939, 0.4893], ["C", "2i", 0.147, 0.8184, 0.6992], ["C", "2i", 0.1633, 0.42, 0.2966], ["C", "2i", 0.2252, 0.9376, 0.5252], ["C", "2i", 0.2315, 0.4856, 0.0302], ["C", "2i", 0.2356, 0.6362, 0.1083], ["C", "2i", 0.2408, 0.3531, 0.0728], ["C", "2i", 0.246, 0.4825, 0.8985], ["C", "2i", 0.2757, 0.938, 0.648], ["C", "2i", 0.283, 0.1928, 0.2078], ["C", "2i", 0.2883, 0.0919, 0.0852], ["C", "2i", 0.3374, 0.5542, 0.3821], ["H", "2i", 0.0328, 0.8254, 0.3712], ["H", "2i", 0.0944, 0.4755, 0.2609], ["H", "2i", 0.1785, 0.3718, 0.5365], ["H", "2i", 0.179, 0.9861, 0.0671], ["H", "2i", 0.1944, 0.1238, 0.2558], ["H", "2i", 0.2974, 0.6161, 0.4512], ["H", "2i", 0.3904, 0.0148, 0.6937], ["H", "2i", 0.4023, 0.0701, 0.0861], ["H", "2i", 0.4078, 0.2428, 0.2559], ["H", "2i", 0.4102, 0.5031, 0.4156], ["H", "2i", 0.414, 0.6281, 0.3335], ["N", "2i", 0.2234, 0.3236, 0.1887], ["N", "2i", 0.2449, 0.7619, 0.168], ["N", "2i", 0.2605, 0.4831, 0.7936], ["S", "2i", 0.2862, 0.2004, 0.965], ["F", "2i", 0.1922, 0.8173, 0.8211], ["F", "2i", 0.3465, 0.0569, 0.4726]]}}, "measured": ["Measured at an unlisted temperature: a = 7.689 Å, b = 8.985 Å, c = 10.819 Å, α = 102.51°, β = 90.94° and γ = 112.86° (Liu et al., Acta Crystallographica E, 2011; COD 2230616). The relaxed volume is 8.2% smaller. In the measured cell, the relaxed fractional coordinates put every atom but H within 0.24 Å of its measured place, and every H within 0.55 Å. A measured place of H is often rough, above all where it was found with X-rays, which hardly see H and put it too near the atom that it is bonded to."], "notes_on_the_results": {"notes": ["DFT reaches this structure both by itself and after a learned potential has taken the relaxation's first steps. No distortion of lower symmetry was looked for, except any that an order of spins or orbitals brings, so the crystal may be unstable against one.", "Its volume ends 8% smaller and its cell's a ends 6% shorter than in the measured structure from which it began. The calculation leaves out thermal and zero-point expansion.", "The strongest bonds, judged by their lengths, form separate C₁₄H₁₁N₃SF₂ groups, and the shortest contact between those is H–H at 1.99 Å. Between atoms other than H it is F–F at 2.85 Å.", "The NH₄F in the mixture lies 11 meV per atom below a measured form, which is in space group P6_3mc (COD 2107259).", "No moments survive from a start with parallel spins.", "The band gap is indirect, from a point near k = (0.33, −0.2, 0) to the zone-boundary point k = (0, 0, 0.5). The least direct gap lies at the zone-boundary point k = (0, 0, 0.5). Here k is in the reciprocal axes of the conventional cell."]}, "run_times": {"relaxation_and_ground_state": ["The learned potential PET-MAD, first guess at the structure, which DFT may not use (62 atoms): 55 s on 4 vCPUs (AMD EPYC).", "r²SCAN+rVV10 single point, 2 runs (62 atoms, 18 k-points, spin-polarised): 11 to 16 s each on 16 vCPUs (AMD EPYC).", "r²SCAN+rVV10 relaxation, 5 runs (62 atoms): from 9 s (12 k-points, 2 steps) to 51 s (18 k-points, 14 steps) on 16 vCPUs, summing to 2.7 min.", "r²SCAN+rVV10 single point with band energies, 2 runs (62 atoms, 24 k-points): 20 s (bands at 22 k-points) and 28 s (bands at 95 k-points) on 16 vCPUs.", "Together these used 66 vCPU-minutes."]}}